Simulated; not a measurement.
{"material": "amorphous SiO₂/largely crystalline HfO₂ with an oxide layer of 75% Ac and 25% Lu", "family": "dipole layers between amorphous silica and largely crystalline hafnia", "design": {"dopant": "Ac", "codopant": "Lu", "share": 25}, "added_cations_1e14_per_cm2": {"Ac": 5.44, "Lu": 1.81}, "method": "Learned potentials made this structure. NEP89 quenched the two films, and PET-MAD relaxed them, and then, with every mass set to 25 u, melted the middle of the stack at 5000 K, held it at 3200 K for 4.5 ps, cooled it to 1400 K in 9 ps and then to 100 K, and relaxed it. r²SCAN at 500 eV (PAW, Γ point, dipole correction) then relaxed it for up to 12 steps, towards 0.12 eV/Å. Atoms tagged 0 stayed where the potentials put them, and those tagged 2 moved as one body. The undoped stacks' and crystalline oxides' values were calculated beforehand in the DFT code, with the same PAW files. A threshold shift is the vacuum step of a blank, which is the same stack with a layer of HfO₂, less this stack's.", "check_against_measurements": "This method missed its check: for six elements, differences between mean shifts were 0.32 V off, where 0.25 was allowed and predicting no change gives 0.44. That supports a large change's direction, and not its size. The other quantities are unchecked. No measured shift was compared for Ac. No measured shift was compared for Lu.", "limits": "There is no silicon channel, gate metal or fixed charge, and the layer was put at the interface by hand. The potentials have no explicit long-range electrostatics. PET-MAD's energies favour large dipoles more than r²SCAN's do, so it probably exaggerates differences between layers. The slab's free faces can set its gap. The melt's height is fixed by an assumed volume for each oxide, which the added thickness mostly repeats.", "note": "This is one small glass. Its step scatters from glass to glass by 0.6 to 1.2 V, depending on the layer, so only the mean of many is a prediction. A state's shares are as the DFT code divides it among the atoms, and another division would give other shares.", "zero_of_the_shifts": "The blank only adds HfO₂ to HfO₂, which should shift nothing, yet its vacuum step lies 0.26 ± 0.05 V from that of the stack with no layer, for an unknown cause. So the zero of these shifts is unsure by about that much, and those from the blank were mostly more negative than the measured ones.", "threshold_shift_of_all_cells_V": {"mean": -0.499, "standard_error": 0.071, "cells": 128, "mean_from_the_stack_with_no_layer": -0.234}, "r2SCAN": {"vacuum_step_hafnia_less_silica_eV": -0.671, "slab_gap_eV": 3.65, "highest_filled_state_shares": {"O": 0.91, "Si": 0.04, "Hf": 0.0, "Lu": 0.04, "Ac": 0.01}, "lowest_empty_state_shares": {"O": 0.58, "Si": 0.39, "Hf": 0.0, "Lu": 0.0, "Ac": 0.02}, "threshold_shift_V": -0.849, "largest_force_left_eV_per_angstrom": 0.297, "dopants": {"Ac": {"effective_coordination_number": 5.34, "oxygen_bond_angstrom": 2.478, "share_of_its_oxygens_on_Si": 0.58, "share_of_its_oxygens_on_Hf": 0.42}, "Lu": {"effective_coordination_number": 5.55, "oxygen_bond_angstrom": 2.244, "share_of_its_oxygens_on_Si": 0.69, "share_of_its_oxygens_on_Hf": 0.31}}, "Si_O_Si_bridges": 39, "oxygens_on_one_Si": 18, "O_O_bonds": 0}, "structure_from_the_learned_potentials": {"cell_angstrom": [10.5, 10.5, 30.0], "elements": "O Si O Si O O O Si O O Si Si O O Si Si O Si O Si O O O O O O Si O O Si Si O Si O O O O O O O O O Si O Si Si Si Si O O O O O O O O Si Si O O O O Si Si O O Si O O O O Si O O Hf O Hf O O O O O O O Hf Hf O Hf O O O O O O O O O O O Hf O Hf O O O Hf Hf O Hf O Hf O O O O Hf O O O O O Hf Hf Hf O Hf O Hf O O O O O Hf Hf O Hf Hf Hf O Hf O Hf O O O Lu Ac Ac Ac Ac O O O O O O Ac O O Ac O O Lu", "tags": "10011010111001110001011000111001110010000001100101111000100010110011111012112111111111122212211122222221211122212221212122211111222121122221112211111111111111111111", "positions_angstrom": [[6.136, 1.528, 15.869], [8.084, 5.656, 6.686], [2.458, 1.23, 7.882], [0.864, 0.281, 12.442], [4.289, 6.521, 10.059], [4.621, 7.228, 5.591], [1.972, 3.199, 9.987], [8.967, 0.831, 7.27], [3.457, 7.567, 12.304], [5.69, 6.32, 12.359], [2.71, 0.241, 14.637], [7.81, 8.662, 6.887], [7.625, 8.585, 8.52], [8.373, 6.793, 10.516], [1.796, 7.68, 12.368], [7.975, 8.389, 10.068], [8.011, 5.58, 8.314], [2.859, 3.557, 5.853], [8.404, 7.239, 6.359], [3.129, 4.08, 16.257], [5.014, 1.647, 7.328], [10.249, 9.975, 19.104], [0.691, 0.647, 10.808], [6.356, 9.006, 6.255], [0.539, 3.223, 8.05], [4.599, 8.04, 8.054], [5.96, 1.952, 11.464], [0.933, 3.385, 12.346], [4.658, 0.956, 11.635], [5.016, 5.669, 6.005], [3.93, 6.607, 8.48], [6.788, 8.708, 11.087], [1.213, 7.377, 9.322], [3.856, 9.651, 14.4], [9.648, 1.973, 6.321], [4.716, 5.544, 7.583], [1.458, 9.275, 12.215], [10.43, 6.488, 9.038], [6.643, 5.344, 5.921], [5.637, 10.237, 8.844], [2.336, 6.854, 8.238], [2.965, 3.714, 7.464], [6.07, 1.26, 8.475], [9.838, 4.424, 10.302], [4.237, 6.18, 11.716], [10.417, 3.417, 6.532], [4.815, 8.59, 6.525], [8.22, 0.767, 13.287], [9.85, 0.458, 8.564], [9.294, 9.251, 10.493], [3.356, 3.526, 14.778], [2.146, 1.068, 13.211], [1.454, 7.05, 10.882], [3.967, 4.629, 5.258], [7.546, 1.38, 7.828], [0.984, 8.976, 9.13], [7.524, 2.429, 15.725], [3.644, 0.997, 6.74], [3.87, 9.921, 6.31], [9.304, 4.615, 6.301], [3.039, 9.985, 18.998], [1.226, 3.705, 5.549], [9.118, 5.73, 9.518], [0.693, 3.721, 10.875], [8.76, 9.914, 6.482], [3.258, 1.998, 5.493], [10.474, 10.107, 9.757], [4.461, 3.605, 17.236], [6.104, 2.202, 9.819], [3.165, 1.091, 15.969], [8.486, 2.296, 20.979], [2.073, 2.758, 8.416], [10.485, 2.002, 18.843], [3.193, 9.034, 22.92], [4.638, 1.504, 17.235], [8.146, 10.369, 20.302], [1.441, 7.92, 23.206], [0.195, 4.716, 19.531], [6.294, 2.3, 18.966], [3.401, 2.095, 19.004], [1.195, 8.701, 17.334], [1.483, 2.331, 20.976], [1.426, 10.232, 20.9], [6.296, 5.068, 18.868], [3.178, 0.811, 20.619], [3.334, 6.347, 20.677], [4.897, 7.686, 20.976], [10.192, 0.007, 24.309], [8.44, 4.105, 24.735], [4.939, 4.104, 24.742], [3.175, 7.447, 19.017], [8.443, 1.299, 24.684], [1.443, 9.359, 24.733], [4.894, 2.411, 21.13], [5.049, 10.357, 20.546], [2.999, 4.678, 19.587], [10.191, 9.034, 22.919], [8.44, 9.356, 24.735], [4.941, 6.547, 24.685], [3.193, 5.254, 24.311], [10.188, 1.257, 22.724], [3.193, 0.004, 24.311], [1.438, 6.548, 24.678], [8.281, 9.338, 17.189], [1.437, 1.3, 24.681], [10.204, 0.944, 20.578], [9.991, 6.234, 20.652], [1.796, 3.618, 17.071], [6.691, 0.005, 24.311], [3.194, 3.785, 22.92], [8.44, 2.669, 23.209], [4.832, 8.154, 16.984], [6.687, 3.786, 22.921], [3.193, 1.258, 22.729], [4.942, 9.355, 24.738], [1.538, 3.343, 19.058], [6.686, 6.508, 22.729], [7.643, 9.922, 14.006], [6.689, 9.036, 22.919], [1.433, 7.302, 20.993], [10.191, 6.507, 22.725], [8.44, 7.92, 23.209], [6.69, 5.254, 24.313], [1.423, 8.71, 19.297], [8.296, 5.161, 20.586], [8.496, 8.768, 19.113], [8.401, 7.669, 21.072], [4.771, 8.816, 18.949], [1.444, 4.106, 24.735], [3.192, 6.508, 22.727], [4.945, 1.298, 24.687], [7.338, 3.995, 16.088], [8.442, 6.546, 24.679], [4.843, 3.729, 19.545], [6.662, 6.342, 20.578], [10.192, 3.783, 22.92], [4.941, 7.918, 23.21], [1.443, 2.669, 23.207], [10.192, 5.254, 24.308], [10.039, 7.43, 19.072], [6.623, 1.131, 20.629], [6.676, 7.77, 19.04], [4.94, 2.667, 23.211], [6.69, 1.26, 22.727], [5.527, 3.222, 12.307], [1.294, 10.042, 14.982], [6.466, 9.484, 15.997], [2.55, 7.836, 15.661], [10.32, 0.217, 16.759], [4.51, 9.419, 10.635], [8.466, 3.575, 18.664], [5.578, 10.386, 17.873], [3.276, 4.957, 11.94], [6.766, 7.501, 15.171], [8.18, 2.056, 14.275], [9.859, 0.483, 13.016], [7.373, 1.19, 11.945], [5.82, 5.88, 16.607], [1.165, 7.1, 13.68], [5.02, 5.14, 21.016], [7.553, 7.427, 13.101], [8.577, 1.886, 16.838], [3.383, 5.678, 16.252], [3.432, 3.075, 12.78]]}, "structure_after_r2SCAN": {"cell_angstrom": [10.5, 10.5, 30.0], "elements": "O Si O Si O O O Si O O Si Si O O Si Si O Si O Si O O O O O O Si O O Si Si O Si O O O O O O O O O Si O Si Si Si Si O O O O O O O O Si Si O O O O Si Si O O Si O O O O Si O O Hf O Hf O O O O O O O Hf Hf O Hf O O O O O O O O O O O Hf O Hf O O O Hf Hf O Hf O Hf O O O O Hf O O O O O Hf Hf Hf O Hf O Hf O O O O O Hf Hf O Hf Hf Hf O Hf O Hf O O O Lu Ac Ac Ac Ac O O O O O O Ac O O Ac O O Lu", "tags": "10011010111001110001011000111001110010000001100101111000100010110011111012112111111111122212211122222221211122212221212122211111222121122221112211111111111111111111", "positions_angstrom": [[5.567, 1.344, 15.526], [8.084, 5.656, 6.686], [2.458, 1.23, 7.882], [0.72, 0.01, 12.591], [4.276, 6.541, 10.056], [4.621, 7.228, 5.591], [1.942, 3.127, 9.998], [8.967, 0.831, 7.27], [3.382, 7.403, 12.38], [5.674, 6.204, 12.306], [2.457, 0.146, 14.493], [7.81, 8.662, 6.887], [7.625, 8.585, 8.52], [8.367, 6.755, 10.505], [1.725, 7.533, 12.258], [7.947, 8.344, 10.068], [8.011, 5.58, 8.314], [2.859, 3.557, 5.853], [8.404, 7.239, 6.359], [2.617, 3.838, 15.981], [5.014, 1.647, 7.328], [9.621, 9.789, 18.755], [0.549, 0.573, 10.93], [6.356, 9.006, 6.255], [0.539, 3.223, 8.05], [4.599, 8.04, 8.054], [5.866, 1.932, 11.379], [0.871, 3.41, 12.349], [4.48, 1.036, 11.463], [5.016, 5.669, 6.005], [3.93, 6.607, 8.48], [6.763, 8.616, 11.09], [1.209, 7.378, 9.286], [3.703, 9.626, 14.439], [9.648, 1.973, 6.321], [4.716, 5.544, 7.583], [1.452, 9.12, 11.997], [10.43, 6.488, 9.038], [6.643, 5.344, 5.921], [5.637, 10.237, 8.844], [2.336, 6.854, 8.238], [2.965, 3.714, 7.464], [6.07, 1.26, 8.475], [9.814, 4.389, 10.259], [4.216, 6.085, 11.697], [10.417, 3.417, 6.532], [4.815, 8.59, 6.525], [7.984, 0.548, 13.136], [9.85, 0.458, 8.564], [9.266, 9.192, 10.468], [3.055, 3.146, 14.609], [2.06, 0.979, 13.07], [1.525, 6.891, 10.778], [3.967, 4.629, 5.258], [7.546, 1.38, 7.828], [0.984, 8.976, 9.13], [6.995, 2.177, 15.499], [3.644, 0.997, 6.74], [3.87, 9.921, 6.31], [9.304, 4.615, 6.301], [2.438, 9.746, 18.715], [1.226, 3.705, 5.549], [9.125, 5.716, 9.51], [0.656, 3.695, 10.869], [8.76, 9.914, 6.482], [3.258, 1.998, 5.493], [10.442, 10.095, 9.79], [3.897, 3.437, 17.04], [6.062, 2.258, 9.766], [2.523, 0.853, 15.942], [7.845, 2.062, 20.657], [2.073, 2.758, 8.416], [9.892, 1.798, 18.502], [2.553, 8.762, 22.586], [4.164, 1.327, 17.005], [7.518, 10.144, 19.972], [0.801, 7.648, 22.871], [-0.408, 4.502, 19.208], [5.63, 2.066, 18.638], [2.779, 1.879, 18.706], [0.56, 8.613, 16.981], [0.853, 2.099, 20.654], [0.779, 10.009, 20.566], [5.697, 4.866, 18.56], [2.551, 0.583, 20.289], [2.688, 6.142, 20.329], [4.252, 7.469, 20.638], [9.552, -0.265, 23.974], [7.8, 3.832, 24.4], [4.299, 3.832, 24.407], [2.515, 7.226, 18.65], [7.803, 1.026, 24.349], [0.804, 9.086, 24.398], [4.274, 2.183, 20.812], [4.433, 10.13, 20.231], [2.364, 4.453, 19.31], [9.551, 8.762, 22.584], [7.8, 9.084, 24.4], [4.301, 6.275, 24.35], [2.553, 4.982, 23.976], [9.548, 0.985, 22.389], [2.553, -0.269, 23.976], [0.798, 6.276, 24.343], [7.697, 9.155, 16.864], [0.797, 1.028, 24.346], [9.573, 0.733, 20.222], [9.378, 6.027, 20.309], [1.244, 3.423, 16.745], [6.052, -0.267, 23.976], [2.554, 3.512, 22.585], [7.8, 2.397, 22.874], [4.296, 7.892, 16.7], [6.047, 3.513, 22.586], [2.553, 0.985, 22.394], [4.302, 9.083, 24.403], [0.937, 3.116, 18.719], [6.046, 6.236, 22.394], [7.35, 9.722, 13.84], [6.049, 8.764, 22.584], [0.8, 7.101, 20.674], [9.551, 6.234, 22.39], [7.8, 7.648, 22.874], [6.05, 4.981, 23.978], [0.779, 8.532, 18.967], [7.685, 4.955, 20.29], [7.889, 8.576, 18.733], [7.795, 7.445, 20.75], [4.169, 8.578, 18.648], [0.804, 3.834, 24.4], [2.553, 6.235, 22.392], [4.305, 1.026, 24.352], [6.86, 3.751, 15.834], [7.803, 6.273, 24.344], [4.222, 3.541, 19.249], [6.053, 6.13, 20.24], [9.552, 3.51, 22.585], [4.301, 7.645, 22.875], [0.803, 2.396, 22.872], [9.552, 4.982, 23.973], [9.43, 7.226, 18.725], [5.998, 0.889, 20.296], [6.075, 7.572, 18.743], [4.3, 2.395, 22.876], [6.05, 0.987, 22.392], [5.517, 3.133, 12.343], [0.959, 9.921, 14.377], [5.819, 9.276, 15.646], [2.092, 7.658, 15.525], [9.723, 0.058, 16.35], [4.494, 9.356, 10.66], [7.855, 3.39, 18.374], [5.0, 10.148, 17.583], [3.292, 4.822, 11.821], [6.413, 7.324, 14.992], [7.874, 1.808, 14.165], [9.612, 0.267, 12.967], [7.194, 1.008, 11.783], [5.302, 5.63, 16.212], [0.871, 6.964, 13.45], [4.391, 4.95, 20.697], [7.59, 7.262, 13.09], [7.892, 1.582, 16.71], [2.841, 5.43, 15.851], [3.335, 2.875, 12.578]]}, "run_times": ["melt and quench of 2 cells with the learned potential PET-MAD, 64 runs (164 atoms): 3,224 to 7,169 s each on 4 vCPUs (AMD EPYC, Intel Xeon).", "r²SCAN relaxation, 128 runs (164 atoms): 343 to 2,541 s each on 16 vCPUs (AMD EPYC, Intel Xeon).", "HSE06 single point, 4 runs (164 atoms): 760 to 2,092 s each on 16 vCPUs (AMD EPYC, Intel Xeon)."]}